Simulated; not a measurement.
{"formula": "Rh5IrS8", "space_group": "F-43m", "property": "optical response and colour of a metal", "method": {"name": "r²SCAN", "program": "dft", "known_error": "In our tests on 21 metals, its reflectance near 633 nm missed the measured one by 4 percentage points in the median, but by 19 to 28 in copper, TiN and AuAl₂, and in an earlier test by 38 in VN."}, "notes": ["The spectrum is that of independent particles, without local fields or spin–orbit coupling. The free electrons' damping isn't calculated, but taken as 0.1 eV. The transitions between bands are smeared by 0.1 eV, and their lifetimes, which would smooth peaks and dips, are left out.", "A reflectance is a flat surface's at normal incidence, and the colour is that of its mirror reflection in daylight. They and ε are means over polarisations. The film is free-standing and has that mean ε, and the sunlight is AM1.5G. The sphere is far smaller than the wavelength, and a value for a range is a mean over photon energy.", "The lowest plasmon is taken as the first energy at which ε₁ rises through zero with an ε₂ under 2, or under 5 if that zero is sharp. The strongest peak of energy loss can lie far higher."], "values": {"unscreened_plasma_energy_of_free_electrons_eV": 3.0, "lowest_plasmon_eV": 5.87, "interband_onset_eV": null, "reflectance_percent": {"450 nm": 47, "550 nm": 48, "633 nm": 49, "650 nm": 48}, "permittivity_at_633_nm": {"ε1": 6.8, "ε2": 19}, "interband_ε2": {"0.5 eV": 47, "0.75 eV": 22, "1 eV": 7.3, "1.25 eV": 4.6, "1.5 eV": 6.2, "2 eV": 19, "3 eV": 10, "5 eV": 8.2}, "colour_CIELAB": {"L*": 75, "a*": -1, "b*": 2, "C*": 2}, "sunlight_absorbed_by_an_opaque_piece_percent": 48, "daylight_through_a_10_nm_film_percent": 26, "absorption_of_a_small_sphere_in_water_um2_per_um3": {"400 to 700 nm": 16, "700 to 1350 nm": 9.6}, "mean_interband_ε2_from_800_to_2500_nm": 14}, "structure": {"cell": {"a": 9.799}, "sites": [["Rh", "4a", 0, 0, 0], ["Rh", "16e", 0.6252, 0.6252, 0.6252], ["Ir", "4c", 0.25, 0.25, 0.25], ["S", "16e", 0.3823, 0.3823, 0.3823], ["S", "16e", 0.8668, 0.8668, 0.8668]], "relaxed_in": "r²SCAN", "starting_structure": "a calculated one from the Alexandria database"}, "ground_state": {"method": "r²SCAN", "program": "dft", "energy_above_hull_meV_per_atom": 85, "magnetic_order": "none"}, "notes_on_the_results": {"notes": ["The mean ε₁ first rises through zero at 1.30 eV, but with an ε₂ of 5.1 that is too damped to count as a plasmon. The lowest zero that is sharp, or has little loss, is the plasmon at 5.87 eV.", "Up to 8 eV, the mean ε₂ of the transitions between bands has local peaks of 19 at 2.0 eV and 5.8 at 6.6 eV. It is already over 1 at 0.3 eV, the lowest energy that is looked at, so no onset is given. A clear window, in which it stays under 1 just above the plasmon, is looked for only where the plasmon lies under 5 eV.", "Between 0.5 and 5 eV, a small sphere of it in water absorbs with its most prominent peak at 1.23 eV, where its cross-section for each volume is 26 μm² per μm³ and ε is −3.1 + 5.1i. By 5 eV that cross-section has risen further, to 57. The sphere's plasmon needs ε₁ near −3.5 and a small ε₂."]}, "run_times": {"this_property": ["r²SCAN single point with independent-particle optics (14 atoms, 7×7×7 k-mesh, 176 bands, k·p interpolation between the k-points): 2.5 min on 4 vCPUs (Intel Xeon)."]}}